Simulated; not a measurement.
{"formula": "PdGeS", "space_group": "Pca2_1", "property": "Seebeck coefficient against doping and temperature", "of": {"carriers": "electrons"}, "method": {"name": "Boltzmann equation at a constant relaxation time, on HSE06's bands with spin–orbit coupling, as our own script fitted them to its levels and r²SCAN's", "program": "The DFT code and BoltzTraP2 26.3.1", "known_error": "In our tests on 16 doped crystals with gaps under 1 eV in r²SCAN, it missed 66 measured coefficients by 20 μV/K in the median, and nine in ten by under 70."}, "notes": ["BoltzTraP2 interpolated the bands from 539 k-points that symmetry leaves distinct, and misses further points near the edges by about 2 meV.", "The undoped values hang on the gap, and the coefficient above all on the assumption that electrons and holes have the same relaxation time. At 300 K they hold only for a perfect crystal, since a real one's defects can outnumber so few carriers.", "Each mass is that of one parabolic band with as many electrons and the same conductivity or Seebeck coefficient. Those are of the electrons alone, and count the undoped crystal's own among them.", "The values without an axis are for grains of all orientations side by side.", "While one sign of carrier conducts, the coefficient depends on how the relaxation time changes with energy, and not on its length. The second set of values has scattering in proportion to the density of states, which in doped crystals missed measurements by more, nearly always falling short, and sometimes had the wrong sign.", "Doping only moves the Fermi level in the static crystal's bands, which is crude at 10²¹ per cm³. Phonon drag and polarons are left out, and whether the crystal can be so doped or so heated isn't calculated."], "caution": "The crystal's structure or ground state is in some doubt; see the notes after the results.", "values": {"net_doping_per_cm3": [1e+18, 1e+19, 1e+20, 1e+21], "seebeck_coefficient_microvolt_per_K": {"300 K": [-374, -191, -65, -32], "600 K": [-395, -287, -131, -63], "900 K": [-173, -289, -191, -91]}, "seebeck_coefficient_with_scattering_by_density_of_states_microvolt_per_K": {"300 K": [-298, -130, -21, -1], "600 K": [-373, -211, -51, 12], "900 K": [-264, -242, -90, 12]}, "seebeck_coefficient_by_axis_microvolt_per_K": {"a": {"300 K": [-374, -191, -67, -27], "600 K": [-398, -287, -128, -56], "900 K": [-187, -290, -184, -85]}, "b": {"300 K": [-376, -192, -66, -38], "600 K": [-354, -290, -135, -69], "900 K": [-69, -257, -197, -97]}, "c": {"300 K": [-372, -189, -63, -33], "600 K": [-422, -286, -130, -63], "900 K": [-250, -311, -192, -92]}}, "conductivity_over_relaxation_time_1e18_per_ohm_m_s": {"300 K": [0.16, 1.6, 14, 62], "600 K": [0.18, 1.4, 12, 60], "900 K": [0.83, 1.5, 10, 57]}, "conductivity_over_relaxation_time_by_axis_1e18_per_ohm_m_s": {"a": {"300 K": [0.18, 1.7, 15, 57], "600 K": [0.2, 1.5, 13, 57], "900 K": [0.86, 1.5, 11, 54]}, "b": {"300 K": [0.12, 1.2, 11, 54], "600 K": [0.14, 1.1, 9.5, 52], "900 K": [0.76, 1.2, 8.0, 49]}, "c": {"300 K": [0.19, 1.9, 16, 74], "600 K": [0.2, 1.6, 14, 71], "900 K": [0.86, 1.6, 12, 66]}}, "undoped_seebeck_coefficient_microvolt_per_K": {"300 K": -343, "600 K": -198, "900 K": -143}, "undoped_seebeck_coefficient_with_scattering_by_density_of_states_microvolt_per_K": {"300 K": -709, "600 K": -378, "900 K": -261}, "undoped_seebeck_coefficient_by_axis_microvolt_per_K": {"a": {"300 K": -332, "600 K": -207, "900 K": -159}, "b": {"300 K": -116, "600 K": -57, "900 K": -31}, "c": {"300 K": -553, "600 K": -315, "900 K": -229}}, "undoped_conductivity_over_relaxation_time_1e18_per_ohm_m_s": {"300 K": 0.00037, "600 K": 0.095, "900 K": 0.79}, "undoped_conductivity_over_relaxation_time_by_axis_1e18_per_ohm_m_s": {"a": {"300 K": 0.0004, "600 K": 0.1, "900 K": 0.82}, "b": {"300 K": 0.00034, "600 K": 0.087, "900 K": 0.74}, "c": {"300 K": 0.00038, "600 K": 0.097, "900 K": 0.8}}, "undoped_carriers_of_each_sign_per_cm3": {"300 K": 1600000000000000.0, "600 K": 4.7e+17, "900 K": 4.8e+18}, "fermi_level_above_the_conduction_band_bottom_eV": {"300 K": [-0.04, 0.03, 0.17, 0.42], "600 K": [-0.14, -0.02, 0.14, 0.41], "900 K": [-0.16, -0.1, 0.09, 0.38]}, "conductivity_mass_in_electron_masses": {"300 K": [0.17, 0.18, 0.21, 0.46], "600 K": [0.2, 0.2, 0.23, 0.47], "900 K": [0.24, 0.25, 0.28, 0.5]}, "seebeck_mass_in_electron_masses": {"300 K": [0.39, 0.41, 0.48, 1.1], "600 K": [0.46, 0.46, 0.54, 1.1], "900 K": [0.56, 0.57, 0.64, 1.1]}, "highest_power_factor_over_relaxation_time_1e10_W_per_m_K2_s": {"300 K": 6.5, "600 K": 23, "900 K": 47}, "doping_at_that_power_factor_per_cm3": {"300 K": 3e+19, "600 K": 9e+20, "900 K": 9e+20}, "seebeck_coefficient_at_that_power_factor_microvolt_per_K": {"300 K": -125, "600 K": -64, "900 K": -95}, "with_a_coefficient_of_at_least_100_microvolt_per_K": {"highest_power_factor_over_relaxation_time_1e10_W_per_m_K2_s": {"600 K": 22, "900 K": 47}, "doping_at_that_power_factor_per_cm3": {"600 K": 2e+20, "900 K": 7e+20}, "seebeck_coefficient_at_that_power_factor_microvolt_per_K": {"600 K": -101, "900 K": -101}}, "gap_of_these_bands_eV": 0.46}, "structure": {"cell": {"a": 5.909, "b": 5.969, "c": 5.872}, "sites": [["Pd", "4a", 0.0041, 0.2496, 0], ["Ge", "4a", 0.1089, 0.367, 0.3905], ["S", "4a", 0.1153, 0.8616, 0.1113]], "relaxed_in": "r²SCAN", "starting_structure": "a calculated one, made by putting other elements into a structure from the Materials Project or the Crystallography Open Database and relaxing it with the learned potential PET-OMat"}, "ground_state": {"method": "r²SCAN", "program": "dft", "energy_above_hull_meV_per_atom": 0, "magnetic_order": "none"}, "notes_on_the_results": {"notes": ["The bands are r²SCAN's, corrected by a fit to HSE06's own levels at 38 k-points. Near the edges the fit misses a point that is left out of it by about 6 meV, on average.", "The bands have a gap of 0.46 eV, against a gap of 0.27 eV in r²SCAN with spin–orbit coupling. HSE06 was made self-consistent on a thin k-mesh, which can widen a narrow gap by about 0.05 eV.", "Within 0.3 eV of their bottom, the conduction bands have minima at a point near k = (0.38, 0.5, 0.35) (4 valleys, in one spin–orbit branch), at a point near k = (0.38, 0.5, 0.35) (4 valleys, in one spin–orbit branch, 0.02 eV higher), at a point near k = (0, 0.1, 0) (2 valleys, in one spin–orbit branch, 0.24 eV higher) and at a point near k = (0, 0.1, 0) (2 valleys, in one spin–orbit branch, 0.27 eV higher). Here k is in the reciprocal axes of the conventional cell. Valleys with a barrier of under 15 meV between them count as one. Where the coupling parts the spins, a valley that is named for a point may lie beside it.", "The undoped crystal's own electrons and holes change the coefficient by 10 μV/K or more up to 10¹⁸ per cm³ at 600 K and up to 10¹⁹ at 900 K, and the second set's often at heavier doping and lower temperature too. Those values hang on the gap, and on giving electrons and holes the same relaxation time.", "The highest power factor is sought among the dopings of 10¹⁷ to 10²¹ per cm³ that give the coefficient the carriers' own sign, and leave the Fermi level within 0.5 eV of the gap. At 600 and 900 K its coefficient is under 100 μV/K in size, so the carriers' own conduction of heat would leave a poor thermoelectric.", "The remaining notes are on the crystal's structure and ground state.", "In r²SCAN, a gap as narrow as this crystal's is often half the real one, or less."]}, "run_times": {"this_property": ["r²SCAN+SOC single point with band energies, 13 runs (12 atoms, 96 k-points): from 16 s (bands at 3 k-points) to 64 s (bands at 82 k-points) on 16 vCPUs (AMD EPYC), summing to 7.5 min.", "Gaussian-process model of a hybrid's correction to the bands, 3 runs: 4 s each on 4 vCPUs, summing to 12 s.", "HSE06+SOC single point with band energies, 3 runs (12 atoms, 3×3×3 k-mesh, light settings): from 2.2 min (bands at 9 k-points) to 3.8 min (bands at 12 k-points) on 16 vCPUs (AMD EPYC), summing to 8.6 min.", "BoltzTraP2, band interpolation and Boltzmann transport (12 atoms, 20 bands, 539 irreducible k-points): 21 s on 4 vCPUs (Intel Xeon).", "BoltzTraP2, band interpolation and search for valleys (12 atoms, 20 bands, 539 irreducible k-points): 16 s on 4 vCPUs (Intel Xeon).", "Together these used 4.4 vCPU-hours."]}}